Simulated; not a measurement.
{"formula": "FeCo3", "space_group": "Imma", "property": "magnetic ground state among collinear orders", "method": {"name": "r²SCAN", "program": "dft", "known_error": "On metals of V to Ni other than oxides and halides in our tests, it told rightly whether a magnet has a net moment or is an antiferromagnet in 82 of 96, made strong magnets' net moments 14% too large on average, and gave moments to 13 of 22 that have no magnetic order. Its competing phases and elements may have used one too. Put on one zero, their energies agreed within 0.13 meV per atom in nine of ten, but about one magnetic run in fifty ended in another state."}, "notes": ["The moments are spins alone, and a site's is that within a sphere whose radius is about 0.4 of its atom's shortest bond.", "A label such as Co1 counts that element's sites, in the structure's order.", "Moments that are too large can reverse the polarisation's sign, as they do in iron.", "r²SCAN puts the magnetic metals Cr, Fe and Co too low in energy beside many of their compounds, so one that has been made can seem unstable, most of all where that element is among its competing phases.", "In our tests r²SCAN made most magnetic metals' net moments too large, a few by over half. A weak moment can be several times too large, and even a large one may not be real."], "caution": "Some of these results are doubtful; see the notes after them.", "values": {"magnetic_order": "ferromagnetic", "kind_of_order_is_decided_in_this_method": true, "net_moment_μB_per_formula_unit": 8.56, "magnetisation_T": 2.23, "site_moments_μB": {"Fe": 3.02, "Co1": 1.99, "Co2": 1.94, "Co3": 2.08}, "spin_polarisation_at_fermi_level_percent": -59, "list_of_orders": [{"order": "parallel spins", "energy_meV_per_magnetic_atom": 0}, {"order": "spins opposed in all of the Co3–Co3 pairs at 2.39 Å, none of the Co1–Fe pairs at 2.42 Å, none of the Co1–Co3 pairs at 2.44 Å and none of the Co2–Fe pairs at 2.44 Å", "energy_meV_per_magnetic_atom": 94}, {"order": "spins opposed in none of the Co3–Co3 pairs at 2.39 Å, none of the Co1–Fe pairs at 2.42 Å, none of the Co1–Co3 pairs at 2.44 Å and 1/3 of the Co2–Fe pairs at 2.44 Å", "energy_meV_per_magnetic_atom": 141}]}, "structure": {"cell": {"a": 2.815, "b": 3.988, "c": 15.935}, "sites": [["Fe", "4e", 0, 0.25, 0.0629], ["Co", "4e", 0, 0.25, 0.3138], ["Co", "4e", 0, 0.25, 0.5628], ["Co", "4e", 0, 0.25, 0.8106]], "relaxed_in": "r²SCAN", "starting_structure": "a calculated one from the Alexandria database"}, "ground_state": {"method": "r²SCAN", "program": "dft", "energy_above_hull_meV_per_atom": 3}, "notes_on_the_results": {"notes": ["By their coarse meshes of k-points, the list's energies can be several meV off.", "The polarisation is averaged over about 0.1 eV, and is negative since it favours the minority spin.", "This is the lowest state found from 40 collinear starts. The list's distances and energies, per Fe or Co atom, are from rougher runs with fewer k-points, on the structure relaxed from parallel spins. With the two compared states relaxed and with the full k-points, the best other state lies 83 meV per Fe or Co atom higher. The list leaves out further states, from +237 up."]}}